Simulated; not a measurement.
{"formula": "Sc5Ge2Bi2", "space_group": "Cmce", "property": "relaxed structure and formation energy", "method": {"name": "r²SCAN", "program": "our DFT code", "known_error": "On compounds other than oxides and halides in our tests, it missed measured formation enthalpies by 0.06 eV per atom and volumes by 1.6% on average. Its competing phases and elements may have used any of our builds. Put on one zero, their energies agreed within 0.13 meV per atom in nine of ten, but about one magnetic run in fifty ended in another state."}, "notes": ["A learned potential took the relaxation's first steps, and DFT finished it. No distortion of lower symmetry was looked for, except any that an order of spins or orbitals brings, so the crystal may be unstable against one.", "The values with spin–orbit coupling rest on a further run, with no atom moved. All the others leave it out. In our tests on six compounds, our DFT code and VASP differed by 0.01 eV per atom on average in the coupling's effect on the formation energy.", "The hull is built from a list of measured and predicted phases of these elements, in the same method. Most of those were relaxed by a learned potential and then loosely by DFT, which in a few left the potential's cell as it was.", "In our tests the cohesive energies of 22 transition metals missed by 0.4 eV per atom on average, and a compound carries its elements' errors in proportion.", "Without spin–orbit coupling, which lowers free atoms of Tl, Pb, Bi and Po, the cohesive energy is too high.", "The states at the Fermi level are averaged over about 0.1 eV.", "A label such as Sc1 counts that element's sites, in the structure's order.", "The formation energy is relative to hcp Sc (ferromagnetic in r²SCAN, unlike the real metal; the moments lower that metal by about 40 meV per Sc atom), diamond Ge and rhombohedral Bi.", "Our list of phases has no other structure of this formula, so none was compared."], "values": {"formation_energy_eV_per_atom": -0.899, "energy_above_hull_meV_per_atom": 0, "cohesive_energy_eV_per_atom": 4.51, "band_gap_eV": 0.0, "states_at_fermi_level_per_eV_per_atom": 0.67, "unenhanced_sommerfeld_coefficient_mJ_per_K2_per_mol_of_atoms": 1.59, "density_g_per_cm3": 6.38, "volume_Å3_per_atom": 22.8, "magnetic_order": "none", "formation_energy_with_spin_orbit_eV_per_atom": -0.885, "band_gap_with_spin_orbit_eV": 0.0, "states_at_fermi_level_with_spin_orbit_per_eV_per_atom": 0.67, "dimensions_of_bonding": 3, "is_polar": false, "nearest_neighbours_Å": {"Sc–Ge": 2.74, "Sc–Bi": 2.98}, "neighbours": {"Sc1": "4 Ge (2 at 2.89 and 2 at 2.91 Å), 2 Bi at 2.98 Å and 8 Sc at 3.33 Å", "Sc2": "3 Ge (1 at 2.74 and 2 at 2.87 Å), 3 Bi (1 at 3.02, 1 at 3.09 and 1 at 3.10 Å) and 4 Sc (2 at 3.33, 1 at 3.39 and 1 at 3.49 Å)", "Ge": "8 Sc at 2.74 to 2.91 Å and 1 Ge at 3.04 Å", "Bi": "7 Sc at 2.98 to 3.10 Å"}, "shortest_distances_of_other_pairs_Å": {"Bi–Bi": 3.97}, "lowest_mixture_of_other_formulas": [{"formula": "ScBi", "space_group": "P6_3/mmc", "share_of_atoms": 0.444, "formation_energy_eV_per_atom": -0.85, "structure_is_from": "our own calculations"}, {"formula": "Sc5Ge3", "space_group": "P6_3/mcm", "share_of_atoms": 0.296, "formation_energy_eV_per_atom": -0.919, "structure_is_from": "the Materials Project"}, {"formula": "Sc4Ge3", "space_group": "I-43d", "share_of_atoms": 0.259, "formation_energy_eV_per_atom": -0.928, "structure_is_from": "OQMD"}], "energy_above_that_mixture_meV_per_atom": -8}, "structure": {"cell": {"a": 14.457, "b": 7.528, "c": 7.542}, "sites": [["Sc", "4a", 0, 0, 0], ["Sc", "16g", 0.1206, 0.1585, 0.3404], ["Ge", "8f", 0, 0.1436, 0.6416], ["Bi", "8d", 0.2061, 0, 0]], "relaxed_in": "r²SCAN", "before_relaxation": {"source": "a calculated one from the Alexandria database", "space_group": "Cmce", "cell": {"a": 14.557, "b": 7.534, "c": 7.544}, "sites": [["Sc", "4a", 0, 0, 0], ["Sc", "16g", 0.1207, 0.16, 0.3388], ["Ge", "8f", 0, 0.1422, 0.6402], ["Bi", "8d", 0.2071, 0, 0]]}}, "notes_on_the_results": {"notes": ["The relaxed crystal is itself among the listed phases, one from Alexandria.", "No lower state came from starting with parallel or opposed spins. The first, coarse run had moments, which died in the relaxation."]}, "run_times": {"relaxation_and_ground_state": ["The learned potential PET-MAD, first guess at the structure, which DFT may not use (18 atoms): 14 s on 4 vCPUs (AMD EPYC).", "Our DFT code, r²SCAN single point, 11 runs: from 19 s (18 atoms, 3×3×3 k-mesh, spin-polarised) to 2.2 min (18 atoms, 90 k-points, spin-polarised, light settings) on 4 vCPUs, summing to 9.6 min.", "Our DFT code, r²SCAN single point, 2 runs (18 atoms): 10 s (240 k-points) and 24 s (90 k-points, spin-polarised, light settings) on 16 vCPUs (Intel Xeon).", "Our DFT code, r²SCAN relaxation, 2 runs (18 atoms, 90 k-points, spin-polarised, 5 steps): 83 s to 4.3 min each on 4 vCPUs.", "Our DFT code, r²SCAN single point with band energies (18 atoms, 144 k-points, bands at 122 k-points): 3 s on one H100 GPU.", "Our DFT code, r²SCAN single point with density of states (18 atoms, 48 k-points, 384-point k-mesh for the density of states): 38 s on 4 vCPUs (AMD EPYC 9R45).", "Our DFT code, r²SCAN+SOC single point with density of states (18 atoms, 48 k-points, 384-point k-mesh for the density of states): 5 s on one H100 GPU.", "Together these used 74 vCPU-minutes and 9 s of an H100."]}}